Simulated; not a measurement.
{"material": "amorphous In₀.₆Ta₀.₄O₁.₉ on GaP", "family": "amorphous insulators on silicon, germanium and other cubic channels", "design": {"channel": "GaP", "host": "In", "guest": "Ta", "share": 0.4, "nitrogen": 0}, "what": "one periodic stack of amorphous In₀.₆Ta₀.₄O₁.₉ and GaP(001), with two interfaces", "formula": "Ga48In25Ta17O92P40", "method": "A stack is periodic, with two abrupt interfaces on GaP(001), and has no native oxide, interlayer, hydrogen or fixed charge. Both of the channel's faces end in Ga. The insulator has just enough extra anions to take the electrons of the faces' cut bonds. The insulator was melted and quenched between the faces by the learned potential PET-MAD, with every mass set to 25 u, under restraints that keep the channel whole, its back bonds free of anions, the anions apart and the film unpolarised. Then r²SCAN relaxed it for up to about eight steps at one k-point, with the channel's inner planes held, and lined up the two sides by the potentials at their atoms. The insulator's edges are medians over 6 cells of the glass alone, which PET-MAD quenched and r²SCAN relaxed. They are from PBE0 with 1/ε∞ of exact exchange, in one snapshot of PET-MAD's zero-point and 300 K vibrations. The channel's edges are HSE06's at r²SCAN's lattice, with the valence edge raised as spin–orbit coupling raises r²SCAN's. The code is our DFT code, but for the channel's lattice and spin–orbit shift and the glass's ε∞, which are VASP's.", "check_against_measurements": {"summary": "This method failed its check, against internal photoemission from one group on 12 channels and photoemission from seven groups on silicon. Between channels, a change in the insulator's conduction edge over the channel's valence edge was 0.68 eV off (root mean square), where 0.5 was allowed and predicting no change gives 0.70. A change of insulator was 0.69 eV off for electrons, against 0.64, and 0.87 for holes, against 0.92. Without silica, both were about twice as far off as predicting no change. Against internal photoemission, the conduction edges of insulators other than silica lay 0.5 eV too low on silicon, on average, and 0.5 eV too high on germanium. Barriers for holes were 0.7 eV too high on average, and Al₂O₃'s and HfO₂'s on silicon 0.9 to 2.3 eV too high. Nine of the alloy channels weren't compared, SiGe among them. The channel's gap, which the barrier for electrons subtracts, is unchecked, as are the density, the permittivity and the bonds.", "properties": {}}, "caveats": ["The potential feels no long-range field, and it sets where the ions near the interface end up, and so the interface's dipole. Melting eight pairs again in r²SCAN moved their mean barriers by up to 0.7 eV, and the standard errors leave that out.", "A stack has a gap if r²SCAN gives it over 0.3 eV at its one k-point. The others are averaged in, and the mean is unsound if they are the majority.", "By our own rule, a cell is partly crystallised if its cations' strongest Bragg peak is over half a perfect crystal's. Glassy ones have 0.15 to 0.4 of it, and some lie between.", "The hybrid's gaps of these glasses can miss those of real films by about 2 eV either way. Silica's is 9.9 eV against a measured 8.9 (Afanas'ev and Stesmans, 2000)."], "this_stack": {"electron_barrier_ev": 0.407, "hole_barrier_ev": 1.747, "r2scan_gap_at_one_k_point_ev": 0.2}, "mean_of_all_stacks": {"electron_barrier_ev": -0.328, "hole_barrier_ev": 2.48, "percent_with_a_gap": 90.0}, "partly_crystallised": false, "strongest_bragg_peak_of_the_cations": 0.25, "mean_atom_of_the_channel_faces": {"bonds_to_insulator_anions": 2.125, "bonds_to_insulator_cations": 0.062, "bonds_along_the_face": 0.0, "share_with_under_four_bonds": 0.0}, "largest_force_left_ev_angstrom": 0.125, "quench_ps": 13.8, "structure_from_learned_potential": {"lattice_angstrom": [[10.9, 0.0, 0.0], [0.0, 10.9, 0.0], [0.0, 0.0, 31.522]], "sites_fractional": [["Ga", 0.9641, 0.9711, 0.4276], ["Ga", 0.2715, 0.259, 0.4263], ["Ga", 0.9934, 0.4808, 0.4314], ["Ga", 0.2804, 0.7774, 0.4365], ["Ga", 0.5125, 0.98, 0.4341], ["Ga", 0.7678, 0.2722, 0.4377], ["Ga", 0.4982, 0.5113, 0.4478], ["Ga", 0.7424, 0.7437, 0.4258], ["P", 0.1256, 0.3688, 0.387], ["P", 0.3914, 0.1185, 0.3895], ["P", 0.1276, 0.8743, 0.3926], ["P", 0.3796, 0.6271, 0.3939], ["P", 0.6224, 0.3792, 0.3931], ["P", 0.8722, 0.1299, 0.389], ["P", 0.6228, 0.8701, 0.3839], ["P", 0.8849, 0.6245, 0.3883], ["Ga", 0.9996, 0.2474, 0.3449], ["Ga", 0.2531, 0.0024, 0.3478], ["Ga", 0.0045, 0.7507, 0.3461], ["Ga", 0.2521, 0.5042, 0.3482], ["Ga", 0.5082, 0.2543, 0.3477], ["Ga", 0.7499, 0.0032, 0.3454], ["Ga", 0.4938, 0.7442, 0.3453], ["Ga", 0.749, 0.4962, 0.3485], ["P", 0.125, 0.125, 0.3026], ["P", 0.375, 0.375, 0.3026], ["P", 0.125, 0.625, 0.3026], ["P", 0.375, 0.875, 0.3026], ["P", 0.625, 0.125, 0.3026], ["P", 0.875, 0.375, 0.3026], ["P", 0.625, 0.625, 0.3026], ["P", 0.875, 0.875, 0.3026], ["Ga", 0.0, 0.0, 0.2593], ["Ga", 0.25, 0.25, 0.2593], ["Ga", 0.0, 0.5, 0.2593], ["Ga", 0.25, 0.75, 0.2593], ["Ga", 0.5, 0.0, 0.2593], ["Ga", 0.75, 0.25, 0.2593], ["Ga", 0.5, 0.5, 0.2593], ["Ga", 0.75, 0.75, 0.2593], ["P", 0.125, 0.375, 0.2161], ["P", 0.375, 0.125, 0.2161], ["P", 0.125, 0.875, 0.2161], ["P", 0.375, 0.625, 0.2161], ["P", 0.625, 0.375, 0.2161], ["P", 0.875, 0.125, 0.2161], ["P", 0.625, 0.875, 0.2161], ["P", 0.875, 0.625, 0.2161], ["Ga", 0.0, 0.25, 0.1729], ["Ga", 0.25, 0.0, 0.1729], ["Ga", 0.0, 0.75, 0.1729], ["Ga", 0.25, 0.5, 0.1729], ["Ga", 0.5, 0.25, 0.1729], ["Ga", 0.75, 0.0, 0.1729], ["Ga", 0.5, 0.75, 0.1729], ["Ga", 0.75, 0.5, 0.1729], ["P", 0.125, 0.125, 0.1297], ["P", 0.375, 0.375, 0.1297], ["P", 0.125, 0.625, 0.1297], ["P", 0.375, 0.875, 0.1297], ["P", 0.625, 0.125, 0.1297], ["P", 0.875, 0.375, 0.1297], ["P", 0.625, 0.625, 0.1297], ["P", 0.875, 0.875, 0.1297], ["Ga", 0.9995, 0.0014, 0.0857], ["Ga", 0.2469, 0.2523, 0.0856], ["Ga", 0.9986, 0.4979, 0.0868], ["Ga", 0.2504, 0.7551, 0.0855], ["Ga", 0.4973, 0.0011, 0.0871], ["Ga", 0.7498, 0.2529, 0.0839], ["Ga", 0.4945, 0.5039, 0.0854], ["Ga", 0.7534, 0.7467, 0.0879], ["P", 0.1255, 0.3831, 0.043], ["P", 0.3639, 0.1165, 0.0445], ["P", 0.1262, 0.8818, 0.0424], ["P", 0.3704, 0.6307, 0.0414], ["P", 0.6173, 0.3803, 0.0409], ["P", 0.8787, 0.1251, 0.0404], ["P", 0.6292, 0.8746, 0.0484], ["P", 0.8693, 0.6178, 0.045], ["Ga", 0.0167, 0.2449, 0.9997], ["Ga", 0.229, 0.016, 0.9937], ["Ga", 0.0072, 0.7375, 0.0064], ["Ga", 0.2192, 0.5345, 0.9975], ["Ga", 0.4967, 0.2347, 0.0048], ["Ga", 0.7304, 0.0085, 0.0036], ["Ga", 0.5111, 0.754, 0.0043], ["Ga", 0.725, 0.525, 0.9988], ["O", 0.9272, 0.1358, 0.6698], ["In", 0.0033, 0.4971, 0.5839], ["O", 0.9848, 0.8619, 0.7344], ["O", 0.2123, 0.9956, 0.5423], ["O", 0.5772, 0.9049, 0.7167], ["O", 0.1721, 0.1852, 0.6302], ["In", 0.8043, 0.0212, 0.6269], ["Ta", 0.8922, 0.7343, 0.7613], ["O", 0.2527, 0.9021, 0.7724], ["O", 0.5075, 0.5133, 0.899], ["O", 0.8805, 0.4463, 0.5368], ["O", 0.7617, 0.837, 0.782], ["O", 0.7826, 0.8395, 0.5319], ["O", 0.0186, 0.6456, 0.6882], ["In", 0.3715, 0.0118, 0.8116], ["O", 0.9001, 0.8346, 0.9767], ["In", 0.6326, 0.4512, 0.6], ["O", 0.0328, 0.819, 0.8938], ["O", 0.9072, 0.2178, 0.8706], ["O", 0.2655, 0.8893, 0.8594], ["O", 0.1927, 0.1685, 0.4679], ["In", 0.2618, 0.2702, 0.9328], ["Ta", 0.11, 0.0957, 0.5119], ["O", 0.128, 0.4246, 0.6291], ["O", 0.1581, 0.1693, 0.9784], ["O", 0.8034, 0.4382, 0.8612], ["O", 0.6654, 0.5988, 0.5607], ["O", 0.0146, 0.3479, 0.8066], ["O", 0.0356, 0.2107, 0.5438], ["O", 0.8342, 0.6389, 0.8174], ["O", 0.6408, 0.1062, 0.6379], ["O", 0.9468, 0.3114, 0.9526], ["O", 0.6687, 0.4842, 0.6638], ["O", 0.3347, 0.5953, 0.8328], ["In", 0.8426, 0.5496, 0.6792], ["O", 0.6932, 0.2403, 0.9157], ["In", 0.2306, 0.741, 0.8033], ["O", 0.9166, 0.1097, 0.7737], ["O", 0.5895, 0.4109, 0.488], ["O", 0.1642, 0.336, 0.7067], ["Ta", 0.0342, 0.2784, 0.6532], ["O", 0.3905, 0.5624, 0.4953], ["In", 0.4207, 0.3661, 0.5162], ["O", 0.6209, 0.6488, 0.9781], ["Ta", 0.1274, 0.9888, 0.8886], ["O", 0.2312, 0.7505, 0.4919], ["O", 0.925, 0.3128, 0.6099], ["O", 0.5042, 0.8736, 0.8013], ["In", 0.0473, 0.825, 0.6666], ["O", 0.8276, 0.8829, 0.4487], ["O", 0.8699, 0.5933, 0.6164], ["O", 0.7876, 0.0689, 0.5596], ["O", 0.6467, 0.8409, 0.6193], ["O", 0.8166, 0.9561, 0.8651], ["Ta", 0.5981, 0.8012, 0.7612], ["O", 0.0322, 0.5463, 0.8644], ["O", 0.0398, 0.013, 0.8361], ["In", 0.4881, 0.5321, 0.6774], ["In", 0.5598, 0.1321, 0.5778], ["In", 0.535, 0.079, 0.6925], ["O", 0.3066, 0.6969, 0.9124], ["O", 0.7246, 0.9712, 0.9447], ["In", 0.6546, 0.6287, 0.912], ["O", 0.6174, 0.9964, 0.4806], ["O", 0.778, 0.3662, 0.7726], ["Ta", 0.7769, 0.984, 0.5021], ["Ta", 0.3987, 0.8534, 0.9089], ["O", 0.3833, 0.1927, 0.69], ["In", 0.7366, 0.5235, 0.5033], ["In", 0.1733, 0.2869, 0.8326], ["Ta", 0.4743, 0.8316, 0.6193], ["O", 0.1049, 0.5317, 0.4715], ["O", 0.9904, 0.0236, 0.9254], ["In", 0.5728, 0.0999, 0.9247], ["O", 0.1878, 0.1542, 0.8845], ["Ta", 0.885, 0.4538, 0.807], ["O", 0.4917, 0.9615, 0.5657], ["In", 0.2896, 0.3381, 0.6042], ["Ta", 0.3448, 0.5377, 0.8933], ["Ta", 0.2859, 0.2313, 0.7372], ["Ta", 0.9574, 0.6902, 0.8598], ["In", 0.5994, 0.26, 0.7825], ["O", 0.964, 0.5581, 0.7626], ["O", 0.7877, 0.1754, 0.4859], ["O", 0.8554, 0.4105, 0.4538], ["O", 0.5208, 0.4167, 0.8064], ["Ta", 0.4028, 0.5066, 0.7778], ["O", 0.6992, 0.1477, 0.8225], ["O", 0.1743, 0.1007, 0.7174], ["O", 0.3881, 0.895, 0.46], ["O", 0.4015, 0.2321, 0.5623], ["O", 0.2493, 0.4258, 0.5444], ["O", 0.1138, 0.6303, 0.5578], ["In", 0.3582, 0.8786, 0.5268], ["O", 0.456, 0.706, 0.6592], ["O", 0.4448, 0.8648, 0.9667], ["O", 0.9335, 0.3796, 0.6958], ["O", 0.9754, 0.0075, 0.4874], ["O", 0.7728, 0.6799, 0.7225], ["O", 0.3787, 0.3598, 0.4518], ["O", 0.6114, 0.1199, 0.9906], ["O", 0.7623, 0.4828, 0.943], ["O", 0.6616, 0.1881, 0.7254], ["O", 0.4466, 0.4353, 0.6216], ["O", 0.4397, 0.1527, 0.7708], ["Ta", 0.826, 0.336, 0.9109], ["O", 0.4026, 0.9664, 0.6503], ["In", 0.0873, 0.0041, 0.7682], ["O", 0.2724, 0.3816, 0.8765], ["In", 0.2184, 0.0146, 0.6587], ["O", 0.0354, 0.7573, 0.8093], ["O", 0.2856, 0.4615, 0.95], ["O", 0.6631, 0.2925, 0.5676], ["O", 0.8195, 0.7244, 0.9004], ["O", 0.2509, 0.6082, 0.7547], ["In", 0.7787, 0.7389, 0.5882], ["In", 0.1154, 0.5134, 0.7224], ["In", 0.8438, 0.2242, 0.7256], ["O", 0.379, 0.7579, 0.577], ["O", 0.4374, 0.2285, 0.9495], ["O", 0.4555, 0.013, 0.8836], ["O", 0.8988, 0.8617, 0.626], ["O", 0.5136, 0.6439, 0.7574], ["O", 0.1034, 0.635, 0.9774], ["O", 0.2787, 0.3698, 0.7824], ["In", 0.8445, 0.2598, 0.5457], ["O", 0.2179, 0.1429, 0.7928], ["O", 0.6525, 0.6379, 0.4583], ["Ta", 0.8567, 0.0957, 0.833], ["Ta", 0.8693, 0.8951, 0.922], ["Ta", 0.2137, 0.58, 0.5131], ["O", 0.4168, 0.4249, 0.724], ["O", 0.5388, 0.7718, 0.8927], ["O", 0.243, 0.9569, 0.9384]]}, "structure_after_r2scan": {"lattice_angstrom": [[10.9, 0.0, 0.0], [0.0, 10.9, 0.0], [0.0, 0.0, 31.522]], "sites_fractional": [["Ga", 0.9655, 0.9708, 0.4295], ["Ga", 0.2684, 0.2613, 0.4272], ["Ga", 0.9926, 0.4842, 0.432], ["Ga", 0.2782, 0.7809, 0.4371], ["Ga", 0.5123, 0.9827, 0.4344], ["Ga", 0.7726, 0.2711, 0.439], ["Ga", 0.497, 0.5355, 0.4531], ["Ga", 0.7416, 0.7485, 0.4261], ["P", 0.1234, 0.3706, 0.3876], ["P", 0.3899, 0.1202, 0.3904], ["P", 0.1274, 0.8764, 0.3921], ["P", 0.3801, 0.628, 0.394], ["P", 0.6316, 0.3684, 0.3902], ["P", 0.8739, 0.1295, 0.3888], ["P", 0.6217, 0.8726, 0.3839], ["P", 0.884, 0.6273, 0.389], ["Ga", 0.0, 0.2492, 0.3449], ["Ga", 0.2537, 0.0035, 0.3477], ["Ga", 0.0041, 0.7518, 0.3461], ["Ga", 0.2513, 0.5029, 0.3484], ["Ga", 0.5036, 0.252, 0.347], ["Ga", 0.7499, 0.0033, 0.3455], ["Ga", 0.4947, 0.7456, 0.3453], ["Ga", 0.7506, 0.5009, 0.3482], ["P", 0.125, 0.125, 0.3026], ["P", 0.375, 0.375, 0.3026], ["P", 0.125, 0.625, 0.3026], ["P", 0.375, 0.875, 0.3026], ["P", 0.625, 0.125, 0.3026], ["P", 0.875, 0.375, 0.3026], ["P", 0.625, 0.625, 0.3026], ["P", 0.875, 0.875, 0.3026], ["Ga", 0.0, 0.0, 0.2593], ["Ga", 0.25, 0.25, 0.2593], ["Ga", 0.0, 0.5, 0.2593], ["Ga", 0.25, 0.75, 0.2593], ["Ga", 0.5, 0.0, 0.2593], ["Ga", 0.75, 0.25, 0.2593], ["Ga", 0.5, 0.5, 0.2593], ["Ga", 0.75, 0.75, 0.2593], ["P", 0.125, 0.375, 0.2161], ["P", 0.375, 0.125, 0.2161], ["P", 0.125, 0.875, 0.2161], ["P", 0.375, 0.625, 0.2161], ["P", 0.625, 0.375, 0.2161], ["P", 0.875, 0.125, 0.2161], ["P", 0.625, 0.875, 0.2161], ["P", 0.875, 0.625, 0.2161], ["Ga", 0.0, 0.25, 0.1729], ["Ga", 0.25, 0.0, 0.1729], ["Ga", 0.0, 0.75, 0.1729], ["Ga", 0.25, 0.5, 0.1729], ["Ga", 0.5, 0.25, 0.1729], ["Ga", 0.75, 0.0, 0.1729], ["Ga", 0.5, 0.75, 0.1729], ["Ga", 0.75, 0.5, 0.1729], ["P", 0.125, 0.125, 0.1297], ["P", 0.375, 0.375, 0.1297], ["P", 0.125, 0.625, 0.1297], ["P", 0.375, 0.875, 0.1297], ["P", 0.625, 0.125, 0.1297], ["P", 0.875, 0.375, 0.1297], ["P", 0.625, 0.625, 0.1297], ["P", 0.875, 0.875, 0.1297], ["Ga", 0.9994, 0.001, 0.0855], ["Ga", 0.2463, 0.2522, 0.0854], ["Ga", 0.9988, 0.4976, 0.0866], ["Ga", 0.2499, 0.7547, 0.0853], ["Ga", 0.4975, 0.001, 0.0867], ["Ga", 0.7489, 0.2525, 0.0839], ["Ga", 0.4944, 0.5038, 0.0851], ["Ga", 0.7529, 0.7469, 0.0877], ["P", 0.1252, 0.3821, 0.0421], ["P", 0.3621, 0.1148, 0.0441], ["P", 0.1254, 0.8804, 0.0418], ["P", 0.3704, 0.6302, 0.0409], ["P", 0.6159, 0.3783, 0.0406], ["P", 0.8778, 0.1248, 0.0403], ["P", 0.6296, 0.8747, 0.0476], ["P", 0.8681, 0.6167, 0.0448], ["Ga", 0.0157, 0.2423, 0.999], ["Ga", 0.229, 0.0138, 0.9925], ["Ga", 0.0068, 0.7343, 0.0059], ["Ga", 0.22, 0.5335, 0.9966], ["Ga", 0.4948, 0.233, 0.004], ["Ga", 0.7306, 0.0091, 0.0026], ["Ga", 0.5117, 0.7537, 0.0033], ["Ga", 0.7229, 0.5238, 0.9989], ["O", 0.9255, 0.1406, 0.67], ["In", 0.0007, 0.4989, 0.5852], ["O", 0.9831, 0.8708, 0.7319], ["O", 0.2101, 0.9986, 0.544], ["O", 0.5877, 0.9028, 0.7124], ["O", 0.1676, 0.1885, 0.6287], ["In", 0.7892, 0.0163, 0.6276], ["Ta", 0.9, 0.7313, 0.7567], ["O", 0.2517, 0.8926, 0.7706], ["O", 0.5066, 0.5078, 0.8968], ["O", 0.8836, 0.4486, 0.536], ["O", 0.769, 0.8384, 0.7768], ["O", 0.7829, 0.8405, 0.5315], ["O", 0.9966, 0.6597, 0.6975], ["In", 0.379, 0.9976, 0.8071], ["O", 0.8992, 0.8294, 0.9757], ["In", 0.616, 0.4556, 0.5986], ["O", 0.0318, 0.8175, 0.8904], ["O", 0.8973, 0.2129, 0.8696], ["O", 0.266, 0.8834, 0.8578], ["O", 0.1897, 0.1662, 0.4675], ["In", 0.2582, 0.2683, 0.9321], ["Ta", 0.1091, 0.0986, 0.513], ["O", 0.1253, 0.4321, 0.6317], ["O", 0.1571, 0.1666, 0.9781], ["O", 0.8015, 0.4414, 0.8626], ["O", 0.6692, 0.6007, 0.5608], ["O", 0.016, 0.3427, 0.8078], ["O", 0.0341, 0.2149, 0.5441], ["O", 0.8287, 0.6387, 0.8147], ["O", 0.6339, 0.1122, 0.6384], ["O", 0.9425, 0.3051, 0.9517], ["O", 0.6597, 0.4882, 0.6615], ["O", 0.3337, 0.5898, 0.8305], ["In", 0.8302, 0.549, 0.679], ["O", 0.6847, 0.24, 0.9147], ["In", 0.2252, 0.7339, 0.8025], ["O", 0.9197, 0.11, 0.773], ["O", 0.5842, 0.42, 0.4872], ["O", 0.153, 0.3258, 0.7063], ["Ta", 0.0307, 0.2768, 0.6538], ["O", 0.3878, 0.5712, 0.4982], ["In", 0.4142, 0.368, 0.515], ["O", 0.6199, 0.6469, 0.9776], ["Ta", 0.1291, 0.9833, 0.8874], ["O", 0.2265, 0.7558, 0.492], ["O", 0.9232, 0.3208, 0.61], ["O", 0.5115, 0.8601, 0.7953], ["In", 0.0414, 0.8281, 0.6663], ["O", 0.8279, 0.8852, 0.4487], ["O", 0.8804, 0.607, 0.6192], ["O", 0.783, 0.0712, 0.5601], ["O", 0.6494, 0.8505, 0.6172], ["O", 0.8207, 0.947, 0.863], ["Ta", 0.6098, 0.7917, 0.7546], ["O", 0.026, 0.5486, 0.8595], ["O", 0.0417, 0.0147, 0.835], ["In", 0.4833, 0.5407, 0.6795], ["In", 0.556, 0.1386, 0.5783], ["In", 0.5313, 0.0825, 0.6948], ["O", 0.3062, 0.6928, 0.9108], ["O", 0.7259, 0.9717, 0.9434], ["In", 0.6538, 0.6225, 0.9113], ["O", 0.6184, 0.0002, 0.48], ["O", 0.7797, 0.3623, 0.7749], ["Ta", 0.7765, 0.9865, 0.5031], ["Ta", 0.3999, 0.8487, 0.9074], ["O", 0.3813, 0.1992, 0.6858], ["In", 0.7377, 0.5235, 0.5036], ["In", 0.1764, 0.2767, 0.8314], ["Ta", 0.4753, 0.8389, 0.6183], ["O", 0.104, 0.536, 0.4716], ["O", 0.9929, 0.0174, 0.9249], ["In", 0.5683, 0.0954, 0.9243], ["O", 0.188, 0.1502, 0.884], ["Ta", 0.8882, 0.4518, 0.809], ["O", 0.489, 0.9685, 0.5646], ["In", 0.2848, 0.3445, 0.6053], ["Ta", 0.3442, 0.5334, 0.8921], ["Ta", 0.2872, 0.2285, 0.7346], ["Ta", 0.9483, 0.6925, 0.8567], ["In", 0.6004, 0.2549, 0.7818], ["O", 0.9647, 0.5523, 0.7642], ["O", 0.7896, 0.1787, 0.487], ["O", 0.8516, 0.415, 0.4528], ["O", 0.5168, 0.4104, 0.8032], ["Ta", 0.3985, 0.5031, 0.7756], ["O", 0.6957, 0.1364, 0.8206], ["O", 0.1812, 0.0934, 0.7159], ["O", 0.3888, 0.8953, 0.4598], ["O", 0.3989, 0.2398, 0.563], ["O", 0.2454, 0.4295, 0.5442], ["O", 0.1101, 0.6347, 0.5589], ["In", 0.3549, 0.8822, 0.5269], ["O", 0.4603, 0.7128, 0.6573], ["O", 0.4458, 0.8636, 0.9652], ["O", 0.9302, 0.3868, 0.6954], ["O", 0.9746, 0.009, 0.4888], ["O", 0.7586, 0.6735, 0.7241], ["O", 0.3742, 0.3675, 0.4507], ["O", 0.608, 0.1167, 0.9901], ["O", 0.7593, 0.4788, 0.9435], ["O", 0.6646, 0.1928, 0.7238], ["O", 0.4356, 0.4494, 0.6217], ["O", 0.446, 0.1383, 0.7632], ["Ta", 0.8202, 0.3319, 0.9107], ["O", 0.4012, 0.9699, 0.6497], ["In", 0.0904, 0.0021, 0.7677], ["O", 0.2703, 0.3787, 0.8751], ["In", 0.2158, 0.0143, 0.6554], ["O", 0.0295, 0.7609, 0.8057], ["O", 0.2857, 0.4595, 0.9489], ["O", 0.6589, 0.2983, 0.5665], ["O", 0.8181, 0.721, 0.8998], ["O", 0.2419, 0.5998, 0.7535], ["In", 0.7808, 0.741, 0.5882], ["In", 0.1055, 0.5056, 0.7212], ["In", 0.8463, 0.2283, 0.7271], ["O", 0.3775, 0.7627, 0.577], ["O", 0.4328, 0.2225, 0.9491], ["O", 0.457, 0.0062, 0.8812], ["O", 0.8979, 0.8684, 0.6251], ["O", 0.5086, 0.6344, 0.7504], ["O", 0.1035, 0.633, 0.9766], ["O", 0.2787, 0.3611, 0.7807], ["In", 0.8432, 0.2627, 0.5481], ["O", 0.2296, 0.1353, 0.7913], ["O", 0.6505, 0.6415, 0.4585], ["Ta", 0.8552, 0.0892, 0.8315], ["Ta", 0.8695, 0.8919, 0.9217], ["Ta", 0.2086, 0.5854, 0.5144], ["O", 0.4025, 0.4217, 0.7212], ["O", 0.5385, 0.7656, 0.8912], ["O", 0.2427, 0.953, 0.9372]]}, "definitions": "The barrier for holes is the channel's valence edge less the insulator's, and that for electrons is the insulator's conduction edge less the channel's. By our own rule, the glass's valence edge passes over one filled level for every 20 anions, which in oxides usually puts it 0.2 to 0.7 eV under the highest, and with nitrogen can put it further. Its conduction edge passes over up to as many empty levels that are spread over fewer than ten atoms.", "run_times": ["r²SCAN and HSE06 on the channel's crystal in our DFT code (8 atoms): 15 s on 16 vCPUs (AMD EPYC).", "melt, quench and vibrations of the glass with PET-MAD, 6 runs (110 atoms): 919 to 1,064 s each on 4 vCPUs (Intel Xeon).", "r²SCAN relaxation of the glass in our DFT code, 6 runs (110 atoms): 269 to 684 s each on 16 vCPUs (AMD EPYC, Intel Xeon).", "levels of the glass in our DFT code, once with HSE06 and twice with dielectric-dependent PBE0, 6 runs (110 atoms): 486 to 1,222 s each on 16 vCPUs (Intel Xeon).", "melt and quench of the insulator on the channel with PET-MAD, 10 runs (222 atoms): 663 to 2,056 s each on 16 vCPUs (AMD EPYC, Intel Xeon).", "r²SCAN relaxation of the stack in our DFT code, 10 runs (222 atoms): 133 to 417 s each on 16 vCPUs (AMD EPYC, Intel Xeon)."]}